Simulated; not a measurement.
{"property": "core-level binding energies and their shifts (XPS)", "surface": "bare Rh(111)", "species": "What this step leaves on the surface.", "step": "Further dissociation, on bare Rh(111): first AlMe₃ monomer dissociates at its bond to Me; and in this step the fragment gives Me to the face", "equation": "AlMe₂* → AlMe* + Me*", "notation": "A star marks what is bound to the surface. Me is methyl.", "molecules": ["AlMe₃, trimethylaluminium (TMA)"], "structure_from": "r²SCAN+rVV10 in our DFT code relaxed it, after a search with a learned potential. Nothing here shows that the step occurs, and the product may have lower forms.", "series": ["Core levels after a step on several surfaces: first AlMe₃ monomer dissociates at its bond to Me; and in this step the fragment gives Me to the face, changing the surface", "Core levels after a step on bare Rh(111): AlMe₃ monomer loses one Me after another, the first as it arrives from the gas, changing the number of ligands already lost"], "slab": "The slab was cut from the bulk crystal, with 4 atomic layers. The lowest 2 are held at the bulk's places. Here its cell has 64 Rh, Al, 3 C and 9 H in all, on 0.99 nm², which makes 1.01 of the added species per nm².", "definition": "A binding energy is the energy that takes one electron out of that atom's core shell, with the other electrons relaxed and the nuclei held, as in the main line of an X-ray photoelectron spectrum (XPS). It counts from the Fermi level. For a shift from a gas, the clean face's work function is added. A shift is this line less the other, so that a positive one is a higher binding energy. Its initial-state part is the change in the depth of the shell's Kohn–Sham level without a hole, and its final-state part is the rest, which is negative where the hole is better screened. Satellites, multiplets and vibrations are left out.", "method": "Plane-wave PAW DFT in VASP 6.6.1, in r²SCAN, RPBE and PBEsol, all on that one structure, with a cutoff of 450 eV, real-space projectors, Gaussian smearing of 0.15 eV, a Γ-centred 3×3 mesh, and the Coulomb kernel cut off across the vacuum. The PAW files are Rh, Al_GW, C and H. Each energy is the difference of two self-consistent total energies, with and without the hole (ΔSCF). The hole is spherical and has no spin, and the rest of the core is frozen. The runs have no spin. The electron goes to the Fermi level. Our own classical correction, for a charge and its mirror image with the calculated dipole, takes out the repulsion of the hole's periodic images. Charges are Bader's, from critic2, and count the hole's own. They're only a rough guide to a shift, since a hole makes its atom's basin swell, and the border between two atoms of one element moves easily. So a species' gain of Bader electrons overstates what the hole draws from the slab, most of all where its atom is bonded to the surface. A bond here is a distance within about 0.4 Å of the sum of two covalent radii. For H that is 0.3 Å, so a line's fragment may be named without an H that bridges to the surface.", "scale": "The calculation gives only differences, so each functional is made to match one measured line of each element, which no shift depends on: Al 2p3/2 at 72.7 eV from the Fermi level in aluminium (as given by Preobrajenski et al., 2021); C 1s at 290.84 eV in CH4 gas (as given by Wang and Chong, 2025); Rh 3d5/2 at 307.2 eV from the Fermi level in rhodium (as given by the X-Ray Data Booklet).", "known_errors": "Our lab check was on faces of metals, clean and with atoms or small molecules. r²SCAN missed 19 measured shifts of the substrate's own top atoms by 0.07 eV on average, or 20% of their mean size (RPBE by 0.06 eV and PBEsol by 0.06 eV), and by 0.1 at most, and had the right sign in 15 of the 15 of 0.2 eV or more. It missed 34 binding energies by 0.20 eV on average, or 0.05% (RPBE by 0.26 eV and PBEsol by 0.27 eV), and by 0.7 at most. In a change of those from one species or surface to another it missed by 0.29 eV, or 23% of the changes' mean size. That met our own marks. It had no case like this one, with such a species on this sort of substrate, so these values' errors may be larger. The scale of Al is set in a metallic crystal, and carries over to other materials less well. On such scales r²SCAN's binding energies of gases were off from measurements by -0.1 to +0.1 eV for Sn, -1.2 to -0.3 eV for Ti, -1.1 to -0.3 eV for Cr, +0.3 to +0.4 eV for Fe and +0.2 to +0.9 eV for Co (at most 0.3%), and no other element was tested. A distance between such a line and another element's has that error too, and shifts between like compounds should be surer. On the molecules by which we chose the PAW files, r²SCAN's shifts differed on average from those of all-electron PySCF, whose whole core relaxes, by 0.15 eV for Al (6%; 6 molecules; 0.09 eV in the final-state part alone) and 0.05 eV for C (1%; 10 molecules; 0.03 eV in the final-state part alone). No all-electron calculation has tested the frozen core of Rh. In tests on Al, Cu or Ru, a line moved by 0.02 eV on average and 0.07 at most with the holes twice as far apart, at the same coverage (6 holes, in PBEsol); by 0.01 eV on average and 0.02 at most with a finer k-mesh (6 holes, in PBEsol); by 0.04 eV on average and 0.14 at most with a cutoff of 600 eV and exact projectors (6 holes, in r²SCAN). At the top of a tall species the holes' distance moved one by 0.11 eV. No thicker slab of a metal was tested. No shift of a surface species from a free molecule was checked against measurements, and such a one also has the error of the face's vacuum level. The lines are for this coverage, and include the field of the species in the other cells. In three PBEsol tests outside metals, a quarter of the coverage moved a line by 0.14 to 0.37 eV, or 14 to 27% of the species' change to the vacuum level. A line also depends on its structure: bonds 0.02 Å shorter moved one molecule's Hf 4f by 0.22 eV.", "substrate": {"about": "Its own lines are of a hole in a supercell of 64 atoms of the bulk crystal, at the slab's calculated lattice. The scales' crystals have lattices of their own, so even a pure metal's line can differ a little from the one that sets its scale.", "binding_energy_eV": {"Rh 3d5/2": {"r²SCAN": 307.22, "RPBE": 307.22, "PBEsol": 307.22}}, "clean_face's_work_function_eV": {"r²SCAN": 5.14, "RPBE": 4.97, "PBEsol": 5.29}, "work_function_with_the_species_in_r²SCAN_eV": 4.33}, "lines": [{"line": "Al 2p3/2", "atom": "Al1", "which_is": "Al in CH3Al, bonded to C, and to 3 Rh of the surface", "atoms_like_it_with_itself": 1, "bond_lengths_ang": {"C": [1.95], "surface Rh": [2.44, 2.46, 2.46]}, "height_over_the_clean_face's_outermost_heavy_atom_ang": 1.9, "binding_energy_eV": {"r²SCAN": 72.14, "RPBE": 72.23, "PBEsol": 72.24}, "shifts": [{"from": "free AlMe3's Al bonded to 3 C", "eV": {"r²SCAN": -2.06, "RPBE": -2.08, "PBEsol": -1.79}, "initial-state_part_in_r²SCAN_eV": 1.41, "final-state_part_in_r²SCAN_eV": -3.47}], "in_r²SCAN": {"bader_charge_without_and_with_the_hole_e": [1.95, 1.1], "species'_gain_of_bader_electrons_with_the_hole": 1.7, "correction_for_the_hole's_images_already_included_eV": 0.0}}, {"line": "C 1s", "atom": "C2", "which_is": "C in CH3, bonded to 3 H, and to 3 Rh of the surface", "atoms_like_it_with_itself": 2, "bond_lengths_ang": {"H": [1.11, 1.11, 1.11], "surface Rh": [2.25, 2.26, 2.27]}, "height_over_the_clean_face's_outermost_heavy_atom_ang": 1.7, "binding_energy_eV": {"r²SCAN": 284.04, "RPBE": 284.12, "PBEsol": 284.17}, "shifts": [{"from": "free AlMe3's C bonded to 3 H and Al", "eV": {"r²SCAN": -0.28, "RPBE": -0.35, "PBEsol": -0.09}, "initial-state_part_in_r²SCAN_eV": 3.11, "final-state_part_in_r²SCAN_eV": -3.39}], "in_r²SCAN": {"bader_charge_without_and_with_the_hole_e": [-0.37, -1.16], "species'_gain_of_bader_electrons_with_the_hole": 0.74, "correction_for_the_hole's_images_already_included_eV": -0.01}}, {"line": "C 1s", "atom": "C3", "which_is": "C in CH3Al, bonded to 3 H and Al", "atoms_like_it_with_itself": 1, "bond_lengths_ang": {"H": [1.09, 1.09, 1.09], "Al": [1.95]}, "height_over_the_clean_face's_outermost_heavy_atom_ang": 3.9, "binding_energy_eV": {"r²SCAN": 283.5, "RPBE": 283.6, "PBEsol": 283.56}, "shifts": [{"from": "free AlMe3's C bonded to 3 H and Al", "eV": {"r²SCAN": -0.82, "RPBE": -0.88, "PBEsol": -0.69}, "initial-state_part_in_r²SCAN_eV": 1.22, "final-state_part_in_r²SCAN_eV": -2.04}], "in_r²SCAN": {"bader_charge_without_and_with_the_hole_e": [-0.71, -1.37], "species'_gain_of_bader_electrons_with_the_hole": 0.72, "correction_for_the_hole's_images_already_included_eV": -0.18}}, {"line": "Rh 3d5/2", "atom": "Rh4", "which_is": "surface Rh bonded to 9 Rh, and to Al of the species", "atoms_like_it_with_itself": 3, "bond_lengths_ang": {"Rh": "2.62 to 2.74", "species Al": [2.44]}, "height_over_the_clean_face's_outermost_heavy_atom_ang": 0.0, "binding_energy_eV": {"r²SCAN": 306.87, "RPBE": 306.85, "PBEsol": 306.83}, "shifts": [{"from": "the substrate's own line", "eV": {"r²SCAN": -0.35, "RPBE": -0.37, "PBEsol": -0.39}, "initial-state_part_in_r²SCAN_eV": -0.49, "final-state_part_in_r²SCAN_eV": 0.14}], "in_r²SCAN": {"bader_charge_without_and_with_the_hole_e": [-0.46, -0.49], "range_of_the_like_atoms'_initial-state_shifts_from_this_one_eV": [-0.07, 0.0], "correction_for_the_hole's_images_already_included_eV": 0.0}}, {"line": "Rh 3d5/2", "atom": "Rh5", "which_is": "surface Rh bonded to 9 Rh, and to C of the species", "atoms_like_it_with_itself": 6, "bond_lengths_ang": {"Rh": "2.65 to 2.71", "species C": [2.27]}, "height_over_the_clean_face's_outermost_heavy_atom_ang": 0.0, "binding_energy_eV": {"r²SCAN": 306.97, "RPBE": 306.96, "PBEsol": 306.96}, "shifts": [{"from": "the substrate's own line", "eV": {"r²SCAN": -0.25, "RPBE": -0.26, "PBEsol": -0.26}, "initial-state_part_in_r²SCAN_eV": -0.31, "final-state_part_in_r²SCAN_eV": 0.06}], "in_r²SCAN": {"bader_charge_without_and_with_the_hole_e": [0.04, -0.07], "range_of_the_like_atoms'_initial-state_shifts_from_this_one_eV": [-0.06, 0.01], "correction_for_the_hole's_images_already_included_eV": 0.0}}], "agreement_of_the_functionals": {"shifts_whose_sign_they_agree_on": 4, "shifts_whose_sign_they_disagree_on": 0, "other_shifts_within_0.1_eV_of_zero_in_one_or_more": 1, "their_mean_span": "0.16 eV, or 21% of the shifts' mean size"}, "clean_face's_top_atoms'_binding_energies_in_r²SCAN_eV": ["Rh bonded to 9 Rh, 0.0 Å deep: 306.79", "Rh bonded to 12 Rh, 2.2 Å deep: 307.41"], "structure": {"about": "In Å, with z along the outward normal. The atoms with lines are numbered, and the rest of the species and the slab's nearest atoms follow.", "cell_ang": [[10.714, 0.0, 0.0], [-5.357, 9.279, 0.0], [0.0, 0.0, 21.0]], "atoms": ["Al1 0.00 0.00 0.00", "C2 4.05 2.36 -0.24", "C3 0.03 0.05 1.95", "Rh4 0.02 -1.55 -1.88", "Rh5 1.37 5.46 -1.88", "C 0.00 4.70 -0.24", "H 0.00 3.68 0.21", "H -0.89 5.23 0.17", "H 0.89 5.23 0.18", "H 3.16 2.87 0.19", "H 4.95 2.87 0.18", "H 4.05 1.32 0.18", "H -0.80 -0.55 2.36", "H 0.96 -0.36 2.33", "H -0.08 1.07 2.32", "Rh -1.34 5.45 -1.88", "Rh 5.39 3.13 -1.88", "Rh 4.04 0.79 -1.88", "Rh 2.71 3.12 -1.89", "Rh 0.01 3.11 -1.87", "Rh -1.35 0.82 -1.88", "Rh 1.36 0.80 -1.89", "Rh -1.32 -3.80 -1.93", "Rh 1.35 -3.83 -1.92", "Rh 2.69 6.21 -4.05", "Rh 2.70 7.76 -1.90", "Rh 2.69 -1.52 -1.90", "Rh 0.02 -3.07 -4.10", "Rh 1.36 3.89 -4.05", "Rh -1.32 -0.74 -4.07", "Rh 1.35 -0.74 -4.07", "Rh 0.02 6.22 -4.08", "Rh 0.02 7.79 -1.92", "Rh -3.97 0.79 -1.92", "Rh 8.03 3.11 -1.92"]}, "run_times": ["the ground state of a slab in VASP, in PBEsol and then RPBE and then r²SCAN (77 atoms): 1,438 s on 16 vCPUs (AMD EPYC).", "a core hole of a slab in VASP, in PBEsol and then RPBE and then r²SCAN, 5 runs (77 atoms): 1,685 to 3,001 s each on 16 vCPUs (AMD EPYC, Intel Xeon)."]}